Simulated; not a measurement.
{"formula": "SrCe2PuAs4", "space_group": "P2/m", "property": "magnetic ground state among collinear orders", "method": {"name": "r²SCAN+rVV10", "program": "dft", "known_error": "On compounds of Ce, Yb and the actinides in our tests, it told rightly whether a magnet has a net moment or is an antiferromagnet in 29 of 41, and gave moments to 30 of 43 that have no magnetic order."}, "notes": ["The moments are spins alone, and a site's is that within a sphere whose radius is about 0.4 of its atom's shortest bond.", "A label such as Ce1 counts that element's sites, in the structure's order.", "r²SCAN leaves the 4f electron of trivalent Ce at the Fermi level, which can make an insulator a metal. A partly filled 4f shell has several states in r²SCAN, and a calculation can end in one that is up to 0.1 eV per atom above the lowest.", "A partly filled 5f shell has several states in r²SCAN, and a calculation can end in one that is up to 0.1 eV per atom above the lowest, with another gap and another ranking of the magnetic orders. In our tests, r²SCAN's volumes for metals with moments on plutonium ran from 6% too small to 10% too large.", "The moments on plutonium are the spins alone, without the orbital moment, which opposes the spin and is usually as large or larger. The real moments on plutonium, and their order, may be quite different, and in many such metals they vanish. With five 5f electrons plutonium's real moment is about 1 μB at most, and with six it is zero, so a larger spin here doesn't mean a larger real moment.", "r²SCAN+rVV10 can give a metal moments that are too large, or that the real one lacks, and can choose the wrong order.", "The moment on Ce is the spin alone, without the orbital moment, which opposes the spin and is usually larger."], "caution": "Some of these results are doubtful; see the notes after them.", "values": {"magnetic_order": "ferrimagnetic", "kind_of_order_is_decided_in_this_method": false, "net_moment_μB_per_formula_unit": 4.26, "magnetisation_T": 0.22, "site_moments_μB": {"Ce1": -0.93, "Ce2": 0.28, "Pu": 4.84, "As1": -0.05, "As2": -0.04}, "list_of_orders": [{"order": "the ground state's order (spins opposed in none of the Pu–Pu pairs at 4.27 Å, none at 7.39 Å, none at 7.42 Å and all of the Ce1–Pu pairs at 4.28 Å)", "energy_meV_per_magnetic_atom": -2.0}, {"order": "spins opposed in none of the Pu–Pu pairs at 4.27 Å, none at 7.39 Å, all at 7.42 Å and half of the Ce1–Pu pairs at 4.28 Å", "energy_meV_per_magnetic_atom": -0.9}, {"order": "parallel spins", "energy_meV_per_magnetic_atom": 0}, {"order": "spins opposed in all of the Pu–Pu pairs at 4.27 Å, all at 7.39 Å, all at 7.42 Å and none of the Ce1–Pu pairs at 4.28 Å", "energy_meV_per_magnetic_atom": 1.0}]}, "structure": {"cell": {"a": 7.395, "b": 4.265, "c": 7.415, "beta": 109.37}, "sites": [["Sr", "1a", 0, 0, 0], ["Ce", "1e", 0.5, 0.5, 0], ["Ce", "1g", 0.5, 0, 0.5], ["Pu", "1f", 0, 0.5, 0.5], ["As", "2m", 0.255, 0, 0.7393], ["As", "2n", 0.2656, 0.5, 0.2694]], "relaxed_in": "r²SCAN+rVV10", "starting_structure": "a calculated one from the Alexandria database"}, "ground_state": {"method": "r²SCAN+rVV10", "program": "dft", "energy_above_hull_meV_per_atom": 9}, "notes_on_the_results": {"notes": ["By their coarse meshes of k-points, the list's energies can be several meV off.", "The polarisation is averaged over about 0.1 eV, and is negative since it favours the minority spin.", "The magnetic order is undecided, since the lowest states are too close to rank with confidence. One of them has opposed spins and no net moment, and the values are for another. Spins are parallel out to 4.27 Å, and opposed in all of the Ce1–Pu pairs at 4.28 Å and in all at 6.04 Å. That leaves out the Ce atoms with smaller moments.", "This is the lowest state found from 11 collinear starts. The list's distances and energies, per magnetic atom, are from rougher runs with fewer k-points, on the structure relaxed from parallel spins. With the full k-points, and relaxed only where that promised a gain, this state lies 3.8 meV per magnetic atom below parallel spins. Relaxing this order promised next to no gain, so its structure is the one to which the parallel start relaxed. The list leaves out further states, from +1.3 up. The atoms that count as magnetic here are half of the Ce and all of the Pu.", "The minority spin has a gap of 0.12 eV, with the Fermi level within 0.05 eV of its lower edge. Spin–orbit coupling, which is left out, splits the 5f bands of plutonium, and DFT can miss strong correlation in them, so the real states at the Fermi level may be quite different.", "Its bands and formation energy have no values with spin–orbit coupling, since the run with it ended with other moments than the run without, which may or may not be the coupling's doing.", "The sizes of their spin moments in μB with the coupling, and in brackets without it, are: Ce 0.24 to 0.87 (0.27 to 0.92), Pu 4.59 (4.84), net 5.81 (4.26) per formula unit."]}}